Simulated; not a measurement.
{"formula": "TlGeVI6", "space_group": "P312", "property": "effective masses", "method": {"name": "r²SCAN+U+rVV10 without spin–orbit coupling or phonons, as the bare bands' conductivity masses, averaged over each edge's carriers at 300 K", "program": "The DFT code and BoltzTraP2 26.3.1"}, "notes": ["A carrier's mass is the harmonic mean over directions.", "The distance to the next band is the least at one k-point, among the states within 0.1 eV of the edge.", "Spin–orbit coupling on its heavy atoms can change the masses markedly.", "The moments are held in their order, which a real crystal may have lost at 300 K. Another order, even of nearly the same energy, can halve or double a heavy mass.", "These masses can depend strongly on the U, and with the same U two codes differed by a quarter in one of our tests. Real carriers in such a crystal may hop as small polarons, which are left out.", "The remaining notes are on the crystal's structure and ground state.", "In our tests on five chlorides and bromides, the gap in r²SCAN with a U was up to 1.5 eV too narrow.", "r²SCAN+U+rVV10 can choose the wrong magnetic order, or give one to a crystal that really has none."], "caution": "Some of these results are doubtful; see the notes after them.", "structure": {"cell": {"a": 7.356, "c": 7.347}, "sites": [["Tl", "1a", 0, 0, 0], ["Ge", "1d", "1/3", "2/3", 0.5], ["V", "1f", "2/3", "1/3", 0.5], ["I", "6l", 0.3699, 0.0074, 0.278]], "relaxed_in": "r²SCAN+U+rVV10 (U = 1 eV on V)", "starting_structure": "a calculated one from the Alexandria database"}, "values": {"electron_mass_mₑ": 4.3, "electron_masses_by_direction_mₑ": {"in the ab plane": 3.3, "along c": 12}, "electron_density_of_states_mass_mₑ": 4.9, "effective_density_of_conduction_states_at_300_K_per_cm3": 2.7e+20, "distance_to_the_next_conduction_band_of_its_spin_eV": 2.19, "hole_mass_mₑ": 3.7, "hole_masses_by_direction_mₑ": {"in the ab plane": 3.5, "along c": 4.0}, "hole_density_of_states_mass_mₑ": 3.8, "effective_density_of_valence_states_at_300_K_per_cm3": 1.9e+20, "distance_to_the_next_valence_band_of_its_spin_eV": 0.05}, "ground_state": {"method": "r²SCAN+U+rVV10", "program": "dft", "energy_above_hull_meV_per_atom": 74, "magnetic_order": "antiferromagnetic"}, "notes_on_the_results": {"notes": ["The gap of these bands, 0.27 eV, is well under HSE06's, 0.49, but HSE06 can overstate the gaps of such compounds, so either may be the nearer.", "The real crystal may be a metal, without these band edges.", "The magnetic cell is twice as large as the crystal's primitive cell. That folds the bands, so the next band can be the same one, brought from another wavevector.", "The remaining notes are on the crystal's structure and ground state.", "The ground state's band edges weren't searched for again with spin–orbit coupling, so its gap with that may be too wide."], "on_the_method": {"known_error": "We have no test on magnets or on bands as narrow as its electrons' and holes', whose masses depend strongly on the functional and the U, and whose real carriers often hop as small polarons."}}, "run_times": {"this_property": ["r²SCAN+U+rVV10 single point with band energies, 6 runs (18 atoms, 128 k-points, spin-polarised): from 42 s (bands at 1 k-point) to 16 min (bands at 320 k-points) on 16 vCPUs, summing to 51 min.", "BoltzTraP2, band interpolation and Boltzmann transport (18 atoms, 12 bands, 471 irreducible k-points): 5 s on 4 vCPUs (AMD EPYC).", "Together these used 13 vCPU-hours."]}}